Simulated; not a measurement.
{"material": "amorphous SiO₂/largely crystalline HfO₂ with an oxide layer of 50% Be and 50% C, at 3.6×10¹⁴ cations/cm²", "family": "thinner and thicker dipole layers between amorphous silica and largely crystalline hafnia", "design": {"dopant": "Be", "codopant": "C", "share": 50, "cations": 4}, "added_cations_1e14_per_cm2": {"Be": 1.81, "C": 1.81}, "method": "Learned potentials made this structure. NEP89 quenched the two films, and PET-MAD relaxed them, and then, with every mass set to 25 u, melted the middle of the stack at 5000 K, held it at 3200 K for 4.5 ps, cooled it to 1400 K in 9 ps and then to 100 K, and relaxed it. r²SCAN at 500 eV (PAW, Γ point, dipole correction) then relaxed it for up to 12 steps, towards 0.12 eV/Å. Atoms tagged 0 stayed where the potentials put them, and those tagged 2 moved as one body. The undoped stacks' and crystalline oxides' values were calculated beforehand in the DFT code, with the same PAW files. A threshold shift is the vacuum step of a blank, which is the same stack with a layer of HfO₂, less this stack's. In trials with C alone, at eight cations a cell, no chain of bonds joined the silica to the hafnia in 12 of 16 cells. The shift of such a cell is that of two separate faces with the oxide between them, and not of a bonded gate stack. About half of the carbon was free CO₂. The blank's layer has as many cations as this one. What HSE06 adds to the blank is taken from a blank with eight. No cell was tested for whether bonds still join the silica to the hafnia.", "check_against_measurements": "At this dose the method failed its check. With La, Al and Y, mean shifts from the blank were 0.165 V off, where predicting no shift gives 0.166, though the three came out in the measured order. From the stack with no layer, which wasn't the check's zero, they were 0.05 V off. The measured values were interpolated or scaled from other doses, and the other elements and quantities are unchecked at this one. No measured shift was compared for Be. No measured shift was compared for C.", "limits": "There is no silicon channel, gate metal or fixed charge, and the layer was put at the interface by hand. The potentials have no explicit long-range electrostatics. PET-MAD's energies favour large dipoles more than r²SCAN's do, so it probably exaggerates differences between layers. The slab's free faces can set its gap. The melt's height is fixed by an assumed volume for each oxide, which the added thickness mostly repeats.", "note": "This is one small glass. Its step scatters from glass to glass by 0.6 to 1.2 V, depending on the layer, so only the mean of many is a prediction. A state's shares are as the DFT code divides it among the atoms, and another division would give other shares.", "zero_of_the_shifts": "The blank only adds HfO₂ to HfO₂, which should shift nothing, yet its vacuum step lies 0.21 ± 0.05 V from that of the stack with no layer, for an unknown cause. So the zero of these shifts is unsure by about that much, and those from the blank were mostly more negative than the measured ones. This layer's mean shift is negative from the blank and positive from the stack with no layer, so the calculation doesn't show which way it moves a threshold.", "threshold_shift_of_all_cells_V": {"mean": -0.078, "standard_error": 0.097, "cells": 120, "mean_from_the_stack_with_no_layer": 0.145}, "r2SCAN": {"vacuum_step_hafnia_less_silica_eV": 1.113, "slab_gap_eV": 2.631, "highest_filled_state_shares": {"O": 0.93, "Si": 0.0, "Hf": 0.07, "Be": 0.0, "C": 0.0}, "lowest_empty_state_shares": {"O": 0.61, "Si": 0.38, "Hf": 0.0, "Be": 0.0, "C": 0.0}, "threshold_shift_V": -2.383, "largest_force_left_eV_per_angstrom": 1.12, "dopants": {"Be": {"effective_coordination_number": 2.83, "oxygen_bond_angstrom": 1.535, "share_of_its_oxygens_on_Si": 0.33, "share_of_its_oxygens_on_Hf": 0.33}, "C": {"effective_coordination_number": 2.75, "oxygen_bond_angstrom": 1.263, "share_of_its_oxygens_on_Si": 0.2, "share_of_its_oxygens_on_Hf": 0.0}}, "Si_O_Si_bridges": 41, "oxygens_on_one_Si": 13, "O_O_bonds": 0}, "structure_from_the_learned_potentials": {"cell_angstrom": [10.5, 10.5, 28.0], "elements": "O O Si Si O O O O O Si O O O Si Si Si O O Si O Si O O Si O Si O Si O O O O O O O Si Si O Si O Si Si Si O O O Si Si O Si O O O O Si O O Si O O O O O O Si O O O O O Si O Hf O O O O Hf Hf Hf O O O O O Hf O Hf O Hf O O O O Hf Hf O O Hf O O O Hf Hf Hf O O O O Hf O O Hf O O Hf Hf O O O O O O O O Hf O Hf O O O O Hf O O O Hf Hf O Hf O O Hf O Be Be O C O O O C O O", "tags": "0101110001010011111010110011101101100000001000010100000110111011010100112212122211112121211122221212111212221122211211221221111211121221222112121111111111", "positions_angstrom": [[4.548, 9.423, 6.352], [9.852, 3.375, 9.508], [1.286, 8.733, 8.961], [0.234, 2.091, 9.851], [1.251, 2.476, 14.146], [3.91, 2.623, 10.972], [8.358, 1.677, 8.522], [8.595, 7.397, 7.816], [8.01, 4.345, 7.627], [5.02, 5.54, 9.997], [7.079, 8.586, 5.862], [0.215, 1.174, 11.113], [4.397, 6.359, 8.739], [4.321, 5.8, 7.242], [3.981, 6.94, 16.237], [3.363, 3.911, 11.835], [8.436, 8.271, 10.089], [9.916, 3.669, 12.59], [7.758, 6.932, 10.849], [0.946, 1.65, 8.504], [9.375, 7.236, 9.201], [2.76, 8.645, 8.274], [5.951, 1.456, 9.761], [1.867, 3.685, 17.562], [8.089, 6.135, 5.636], [7.242, 4.876, 6.283], [7.616, 10.095, 12.046], [4.751, 2.563, 9.601], [3.729, 3.904, 13.376], [6.336, 0.711, 5.38], [5.214, 7.371, 15.268], [3.878, 5.28, 11.109], [6.229, 2.314, 7.42], [5.583, 3.406, 15.37], [1.374, 4.86, 16.591], [0.662, 1.818, 6.893], [0.393, 9.435, 6.286], [3.767, 2.085, 8.354], [6.037, 2.273, 5.822], [2.039, 2.406, 6.318], [8.977, 3.139, 8.091], [6.831, 1.205, 8.42], [0.81, 10.157, 11.732], [0.237, 0.528, 5.987], [6.647, 10.227, 7.799], [4.456, 2.57, 5.681], [3.451, 2.866, 6.937], [8.533, 8.933, 12.644], [1.895, 8.942, 5.845], [0.98, 3.725, 13.232], [9.952, 2.892, 6.808], [6.951, 3.549, 5.31], [3.434, 4.455, 7.219], [9.718, 8.455, 5.693], [8.378, 7.651, 6.228], [5.435, 4.048, 9.446], [1.733, 3.743, 11.757], [3.227, 8.516, 6.7], [1.87, 10.462, 12.868], [1.143, 5.138, 13.959], [3.716, 1.329, 15.503], [3.613, 6.975, 6.372], [1.135, 3.594, 18.999], [6.264, 6.395, 10.577], [6.135, 9.835, 6.302], [8.848, 5.94, 10.079], [0.512, 7.299, 9.138], [5.62, 9.879, 16.644], [0.296, 9.447, 7.899], [5.799, 5.492, 6.676], [1.283, 5.938, 15.37], [1.416, 9.507, 10.365], [1.418, 0.116, 21.16], [5.253, 8.87, 20.681], [6.713, 10.409, 19.071], [0.05, 0.12, 22.633], [3.422, 3.323, 17.8], [9.255, 1.866, 22.26], [1.417, 7.116, 21.159], [9.255, 8.864, 22.263], [1.388, 2.159, 16.992], [8.899, 2.043, 13.792], [2.296, 10.106, 16.557], [10.086, 9.235, 12.231], [5.298, 7.119, 22.639], [5.776, 1.326, 15.532], [8.11, 0.116, 22.688], [5.448, 4.06, 17.307], [2.53, 1.866, 20.876], [2.029, 8.909, 18.324], [9.057, 3.134, 18.268], [0.024, 8.883, 17.678], [0.05, 7.119, 22.633], [8.11, 3.616, 22.687], [4.002, 8.864, 22.264], [6.666, 7.116, 21.165], [8.388, 8.838, 14.275], [0.002, 5.372, 20.676], [0.051, 1.748, 18.607], [7.778, 1.866, 20.877], [3.839, 7.941, 17.516], [1.629, 7.23, 19.115], [9.865, 8.725, 15.817], [1.417, 3.616, 21.159], [5.379, 8.974, 18.528], [8.109, 7.115, 22.69], [5.298, 0.118, 22.637], [7.779, 5.367, 20.876], [7.58, 1.45, 16.34], [3.326, 1.149, 17.535], [7.78, 8.865, 20.877], [5.298, 3.618, 22.639], [4.002, 5.365, 22.265], [6.678, 3.594, 19.024], [9.222, 6.753, 18.7], [4.003, 1.865, 22.266], [7.434, 1.666, 18.267], [8.053, 8.651, 16.82], [0.003, 8.87, 20.676], [5.252, 5.371, 20.682], [3.796, 10.176, 18.804], [0.05, 3.617, 22.631], [2.857, 3.617, 22.687], [0.083, 10.344, 15.064], [7.923, 3.034, 11.984], [6.59, 8.748, 15.364], [6.746, 7.534, 19.023], [6.667, 0.115, 21.166], [5.37, 1.858, 17.528], [6.244, 1.907, 13.01], [2.598, 6.889, 15.385], [2.858, 0.116, 22.688], [1.807, 0.681, 14.794], [0.002, 1.871, 20.674], [2.531, 8.866, 20.873], [1.418, 0.303, 19.04], [9.254, 5.366, 22.261], [6.666, 3.616, 21.165], [5.251, 1.871, 20.681], [8.301, 5.025, 18.606], [0.024, 6.916, 15.438], [2.857, 7.116, 22.686], [8.757, 8.624, 18.798], [2.53, 5.366, 20.875], [6.68, 0.35, 12.897], [5.053, 3.938, 14.049], [9.081, 0.425, 18.599], [8.981, 2.841, 12.912], [4.257, 5.503, 16.838], [7.134, 5.173, 17.096], [6.257, 4.116, 12.937], [6.758, 3.016, 12.662], [6.039, 10.276, 14.157], [7.992, 7.38, 12.37]]}, "structure_after_r2SCAN": {"cell_angstrom": [10.5, 10.5, 28.0], "elements": "O O Si Si O O O O O Si O O O Si Si Si O O Si O Si O O Si O Si O Si O O O O O O O Si Si O Si O Si Si Si O O O Si Si O Si O O O O Si O O Si O O O O O O Si O O O O O Si O Hf O O O O Hf Hf Hf O O O O O Hf O Hf O Hf O O O O Hf Hf O O Hf O O O Hf Hf Hf O O O O Hf O O Hf O O Hf Hf O O O O O O O O Hf O Hf O O O O Hf O O O Hf Hf O Hf O O Hf O Be Be O C O O O C O O", "tags": "0101110001010011111010110011101101100000001000010100000110111011010100112212122211112121211122221212111212221122211211221221111211121221222112121111111111", "positions_angstrom": [[4.548, 9.423, 6.352], [9.898, 3.424, 9.427], [1.286, 8.733, 8.961], [0.431, 2.304, 9.951], [0.775, 2.425, 13.875], [3.778, 2.482, 10.895], [8.358, 1.677, 8.522], [8.595, 7.397, 7.816], [8.01, 4.345, 7.627], [4.894, 5.468, 10.006], [7.079, 8.586, 5.862], [0.135, 1.146, 10.977], [4.397, 6.359, 8.739], [4.321, 5.8, 7.242], [3.509, 6.913, 15.986], [3.018, 3.759, 11.558], [8.307, 8.219, 10.036], [9.522, 3.622, 12.234], [7.649, 6.872, 10.81], [0.946, 1.65, 8.504], [9.355, 7.224, 9.218], [2.76, 8.645, 8.274], [5.931, 1.417, 9.751], [1.297, 3.65, 17.294], [8.089, 6.135, 5.636], [7.242, 4.876, 6.283], [7.324, 10.086, 11.914], [4.73, 2.497, 9.598], [3.13, 3.872, 13.114], [6.336, 0.711, 5.38], [4.781, 7.36, 15.073], [3.496, 5.144, 10.844], [6.229, 2.314, 7.42], [4.966, 3.322, 15.168], [0.899, 4.754, 16.179], [0.662, 1.818, 6.893], [0.393, 9.435, 6.286], [3.767, 2.085, 8.354], [6.037, 2.273, 5.822], [2.039, 2.406, 6.318], [8.977, 3.139, 8.091], [6.831, 1.205, 8.42], [0.605, 10.173, 11.659], [0.237, 0.528, 5.987], [6.647, 10.227, 7.799], [4.456, 2.57, 5.681], [3.451, 2.866, 6.937], [8.286, 8.971, 12.54], [1.895, 8.942, 5.845], [0.547, 3.625, 12.925], [9.952, 2.892, 6.808], [6.951, 3.549, 5.31], [3.434, 4.455, 7.219], [9.718, 8.455, 5.693], [8.378, 7.651, 6.228], [5.384, 3.991, 9.493], [1.354, 3.317, 11.26], [3.227, 8.516, 6.7], [1.586, 10.409, 12.884], [0.723, 5.11, 13.507], [3.181, 1.278, 15.397], [3.613, 6.975, 6.372], [0.548, 3.586, 18.727], [6.144, 6.262, 10.655], [6.135, 9.835, 6.302], [8.79, 5.918, 10.066], [0.512, 7.299, 9.138], [5.149, 9.816, 16.456], [0.296, 9.447, 7.899], [5.799, 5.492, 6.676], [0.866, 5.871, 14.986], [1.356, 9.457, 10.381], [0.758, 0.073, 20.971], [4.593, 8.827, 20.492], [6.14, 10.333, 18.879], [-0.61, 0.077, 22.444], [2.848, 3.298, 17.568], [8.596, 1.823, 22.071], [0.758, 7.073, 20.97], [8.596, 8.821, 22.074], [0.806, 2.11, 16.749], [8.488, 2.07, 13.518], [1.758, 10.059, 16.439], [9.831, 9.278, 12.108], [4.638, 7.076, 22.45], [5.232, 1.251, 15.429], [7.45, 0.073, 22.499], [4.892, 4.016, 17.114], [1.87, 1.823, 20.687], [1.478, 8.851, 18.207], [8.446, 3.113, 18.201], [-0.511, 8.838, 17.566], [-0.609, 7.076, 22.444], [7.45, 3.574, 22.498], [3.343, 8.822, 22.075], [6.007, 7.073, 20.976], [8.003, 8.876, 14.146], [-0.657, 5.329, 20.487], [-0.545, 1.729, 18.409], [7.118, 1.823, 20.688], [3.26, 7.932, 17.234], [1.08, 7.149, 18.923], [9.428, 8.664, 15.693], [0.758, 3.573, 20.97], [4.798, 8.907, 18.34], [7.45, 7.072, 22.501], [4.639, 0.075, 22.448], [7.119, 5.324, 20.687], [7.014, 1.557, 16.23], [2.752, 1.113, 17.445], [7.121, 8.822, 20.688], [4.639, 3.575, 22.45], [3.342, 5.323, 22.076], [6.037, 3.574, 18.852], [8.61, 6.744, 18.532], [3.343, 1.822, 22.077], [6.833, 1.656, 18.167], [7.582, 8.592, 16.638], [-0.656, 8.828, 20.487], [4.592, 5.328, 20.493], [3.235, 10.117, 18.655], [-0.61, 3.574, 22.442], [2.198, 3.574, 22.498], [-0.434, 10.328, 14.963], [7.462, 3.233, 11.863], [6.166, 8.728, 15.188], [6.121, 7.461, 18.83], [6.008, 0.072, 20.976], [4.787, 1.786, 17.409], [5.87, 1.913, 12.763], [2.228, 6.749, 14.985], [2.198, 0.073, 22.499], [1.29, 0.673, 14.739], [-0.657, 1.828, 20.485], [1.872, 8.824, 20.684], [0.841, 0.302, 18.851], [8.594, 5.323, 22.072], [6.007, 3.574, 20.976], [4.592, 1.828, 20.492], [7.693, 5.017, 18.479], [-0.346, 6.902, 15.125], [2.197, 7.073, 22.497], [8.181, 8.624, 18.648], [1.87, 5.324, 20.686], [6.405, 0.369, 12.776], [4.459, 3.861, 13.866], [8.5, 0.399, 18.394], [8.539, 2.882, 12.648], [3.766, 5.496, 16.637], [6.59, 5.096, 16.908], [5.673, 4.101, 12.774], [6.291, 3.061, 12.502], [5.699, 10.307, 14.0], [7.852, 7.368, 12.306]]}, "run_times": ["melt and quench of 2 cells with the learned potential PET-MAD, 64 runs (154 atoms): 2,190 to 4,213 s each on 4 vCPUs (AMD EPYC, Intel Xeon).", "r²SCAN relaxation, 121 runs (154 atoms): 111 to 4,008 s each on 16 vCPUs (AMD EPYC, Intel Xeon).", "HSE06 single point, 4 runs (154 atoms): 328 to 388 s each on 16 vCPUs (AMD EPYC)."]}